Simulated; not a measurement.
{"formula": "ScHfRh2", "space_group": "P4/mmm", "property": "electric field gradients and quadrupole couplings", "method": {"name": "r²SCAN", "program": "dft", "known_error": "In our tests on 74 crystals, 83 quadrupole couplings of various elements lay typically 10% from the measured ones, and within 25% four times in five, though small ones can be far off."}, "notes": ["The gradients are for atoms at rest. Vzz is the tensor's principal value of largest size. A coupling is the size of eQVzz/h, for the isotope's tabulated quadrupole moment Q (Stone, IAEA, INDC(NDS)-0833, 2021).", "Spin–orbit coupling is left out, which can move the gradients at and beside Hf. In our tests it moved some heavy elements' by next to nothing, and Bi's in Bi₂Se₃ by over half."], "caution": "Some of these results are doubtful; see the notes after them.", "values": {"sites": {"Sc": {"Vzz_1e21_V_per_m2": 1.09, "asymmetry": 0.0, "Vzz_axis": "along c", "isotope": "45Sc", "quadrupole_coupling_size_MHz": 5.8, "highest_NQR_line_MHz": 1.24}, "Hf": {"Vzz_1e21_V_per_m2": 0.53, "asymmetry": 0.0, "isotope": "177Hf", "quadrupole_coupling_size_MHz": 42.9, "highest_NQR_line_MHz": 9.2}, "Rh": {"Vzz_1e21_V_per_m2": -1.23, "asymmetry": 0.27}}}, "structure": {"cell": {"a": 4.627, "c": 3.162}, "sites": [["Sc", "1a", 0, 0, 0], ["Hf", "1c", 0.5, 0.5, 0], ["Rh", "2e", 0, 0.5, 0.5]], "relaxed_in": "r²SCAN", "starting_structure": "a calculated one from the Alexandria database"}, "ground_state": {"method": "r²SCAN", "program": "dft", "energy_above_hull_meV_per_atom": 23, "magnetic_order": "none"}, "notes_on_the_results": {"notes": ["At Hf and Rh, a coarser mesh of k-points may change the gradient by up to a quarter, or by 0.04 × 10²¹ V/m² where it is small."]}, "run_times": {"this_property": ["r²SCAN single point with electric field gradients (4 atoms, 14,450 k-points): 12 s on 16 vCPUs (AMD EPYC).", "r²SCAN single point with electric field gradients (4 atoms, 5,746 k-points): 60 s on 4 vCPUs (Intel Xeon).", "Together these used 7.2 vCPU-minutes."]}}